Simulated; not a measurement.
{"formula": "CaMg14VO16", "space_group": "Pmmm", "property": "magnetic ordering temperature, exchange couplings and magnons", "method": {"name": "r²SCAN linear response, with a classical Monte Carlo", "program": "The DFT code and UppASD 6.0.2"}, "notes": ["The spins are turned slightly, with all the electrons free to relax, and the energy is mapped on E = −Σ J e·e over pairs of unit vectors, so a positive J favours parallel spins.", "The magnons are from linear spin-wave theory without anisotropy.", "The response leaves out the U with which the crystal was relaxed.", "The Curie–Weiss temperature is much rougher than an ordering temperature, and can have the wrong sign where couplings compete.", "A coupling's neighbours are the number of such pairs that an atom of its first site has, on average.", "With the same couplings, quantum spins S would have mean-field and Curie–Weiss temperatures (S + 1)/S times as large as these classical ones.", "The remaining notes are on the crystal's structure and ground state.", "In our tests on oxides, the gap in r²SCAN with a U missed measured ones by 0.5 eV on average, and was about as often too wide as too narrow.", "r²SCAN+U can choose the wrong magnetic order, or give one to a crystal that really has none."], "caution": "Some of these results are doubtful; see the notes after them.", "structure": {"cell": {"a": 4.274, "b": 8.497, "c": 8.538}, "sites": [["Ca", "1a", 0, 0, 0], ["Mg", "1e", 0, 0.5, 0], ["Mg", "1g", 0, 0.5, 0.5], ["Mg", "2o", 0.5, 0.2557, 0], ["Mg", "2p", 0.5, 0.2513, 0.5], ["Mg", "2s", 0.5, 0, 0.2545], ["Mg", "2t", 0.5, 0.5, 0.2508], ["Mg", "4u", 0, 0.2535, 0.2527], ["V", "1c", 0, 0, 0.5], ["O", "1b", 0.5, 0, 0], ["O", "1d", 0.5, 0, 0.5], ["O", "1f", 0.5, 0.5, 0], ["O", "1h", 0.5, 0.5, 0.5], ["O", "2m", 0, 0.2643, 0], ["O", "2n", 0, 0.256, 0.5], ["O", "2q", 0, 0, 0.2579], ["O", "2r", 0, 0.5, 0.2524], ["O", "4v", 0.5, 0.2498, 0.2505]], "relaxed_in": "r²SCAN+U (U = 1 eV on V)", "starting_structure": "a calculated one from the Materials Project"}, "values": {"neel_temperature_K": null, "mean_field_temperature_K": 168, "curie_weiss_temperature_K": -166, "model_keeps_the_order": true, "magnon_bandwidth_meV": 29, "fastest_magnon_speed_km_per_s": 19, "slowest_magnon_speed_km_per_s": 0.4, "mean_spins_with_what_they_induce_μB": {"V": 2.97}, "chief_couplings": [{"pair": "V–V", "distance_Å": 4.27, "neighbours": 2, "spins": "opposed", "J_meV": -21.5}, {"pair": "V–V", "distance_Å": 8.54, "neighbours": 2, "spins": "parallel", "J_meV": 0.17}, {"pair": "V–V", "distance_Å": 8.54, "neighbours": 2, "spins": "opposed", "J_meV": -0.08}]}, "ground_state": {"method": "r²SCAN+U", "program": "dft", "energy_above_hull_meV_per_atom": 46, "magnetic_order": "antiferromagnetic"}, "notes_on_the_results": {"notes": ["In this calculation it is an insulator.", "All of one atom's couplings add up to: V +43.5 meV. In such a sum each counts as positive where it favours this order. The model fades them out between 7 and 14 Å, and each sum is of the faded ones, though the chief couplings are given whole. In the model, parallel spins lie 43 meV per spin above this order, with the structure held.", "In the model this order is stable against every small turn, so no spiral, canting or other order lies lower.", "In a classical Monte Carlo (UppASD) it orders at 12 K, against 168 K in mean field. Its couplings of over a twentieth of the strongest join the spins only into chains. The Monte Carlo's figure then rests on what little holds the order together, and on the shape of the sample that was simulated, so it isn't given as a value. Whether and where the real crystal orders would also depend on quantum fluctuations and on the anisotropy, which is left out.", "The response is on a k-mesh of 36 points, with a smearing of 0.05 eV.", "The remaining notes are on the crystal's structure and ground state.", "The lowest calculated mixture of competing phases rests on the fitted energy of V, with which that metal's compounds are usually off by 0.1 eV for each of its atoms, and seldom by over 0.3. Alloys and other metal-rich compounds of V are left out in r²SCAN+U, and one of them might lower the mixture."]}, "run_times": {"this_property": ["r²SCAN single point (64 atoms, 36 k-points, spin-polarised, light settings): 14 s on 16 vCPUs (AMD EPYC).", "r²SCAN single point with exchange couplings (64 atoms, 36 k-points, spin-polarised): 9.5 min on 16 vCPUs (Intel Xeon).", "UppASD, classical Heisenberg Monte Carlo temperature scan with the model's ground state and spin waves (2 spins and 38 couplings per cell, supercells of some thousands of spins): 2.2 min on 2 vCPUs (AMD EPYC).", "Together these used 2.7 vCPU-hours."]}}